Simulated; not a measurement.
{"formula": "C4H4N8", "space_group": "P2_1/c", "property": "refractive index and optical absorption", "method": {"name": "r²SCAN+rVV10 by independent particles, moved to HSE06's gap, without excitons, local fields, phonons or spin–orbit coupling", "program": "dft", "known_error": "In our tests on three crystals of molecules or rare-gas atoms the refractive index was 6 to 9% too high, partly because their relaxed cells are denser than the measured ones."}, "notes": ["Local fields, which are strong in a molecule or a molecular ion, would lower the index most along its bonds, and can halve the birefringence.", "The onsets rest on HSE06's gap, which is too narrow in such crystals, and leave out excitons, which lower a real edge and so take back much of that error, or reverse it. In our two tests, that gap lay 0.3 and 0.4 eV above the measured edge of absorption.", "Coordinates of k are in the reciprocal axes of the conventional cell.", "The remaining notes are on the crystal's structure and ground state.", "In a crystal of molecules, the gap in r²SCAN+rVV10 was typically 35 to 45% narrower than by G₀W₀ in our tests."], "caution": "The crystal's structure or ground state is in some doubt; see the notes after the results.", "structure": {"cell": {"a": 7.41, "b": 5.226, "c": 9.199, "beta": 116.48}, "sites": [["C", "4e", 0.1577, 0.2266, 0.1544], ["C", "4e", 0.2799, 0.2159, 0.0791], ["H", "4e", 0.0756, 0.0767, 0.1796], ["H", "4e", 0.3274, 0.0635, 0.0255], ["N", "4e", 0.1492, 0.0257, 0.6998], ["N", "4e", 0.2589, 0.6187, 0.1571], ["N", "4e", 0.3391, 0.0366, 0.5827], ["N", "4e", 0.4622, 0.5794, 0.0291]], "relaxed_in": "r²SCAN+rVV10", "starting_structure": "a measured one from the Crystallography Open Database"}, "values": {"refractive_index_at_long_wavelengths": 1.87, "electronic_permittivity": 3.59, "refractive_index_at_589_nm": 1.95, "refractive_index_at_589_nm_by_polarisation": {"at 53° from c": 1.53, "along b": 1.86, "at 27° from a": 2.47}, "birefringence_at_long_wavelengths": 0.774, "birefringence_at_589_nm": 0.944, "abbe_number": 12, "onset_of_direct_absorption_at_1_per_μm_eV": 3.46, "onset_above_band_gap_eV": 0.06, "onset_of_direct_absorption_at_10_per_μm_eV": 3.51, "direct_absorption_at_589_nm_per_μm": 0, "efficiency_of_an_ideal_solar_cell_0.5_μm_thick_by_direct_absorption_percent": 1.4}, "ground_state": {"method": "r²SCAN+rVV10", "program": "dft", "energy_above_hull_meV_per_atom": 511, "magnetic_order": "none"}, "notes_on_the_results": {"notes": ["Every transition is moved up by 0.90 eV, which makes the least direct gap 3.46 eV, as in HSE06. The band gap in HSE06 is 3.40 eV, and without phonons nothing is absorbed between the two.", "The transition across r²SCAN+rVV10's least direct gap, at a point near k = (0.5, 0.24, 0), is weak: its Kane energy 2|p|²/m is 0.06 eV, as a mean over polarisations. The first transition at that point whose mean Kane energy is 1 eV or more lies 0.07 eV higher. But absorption is strong just above that gap, so the transition across the least direct gap doesn't describe the edge.", "Some polarisation reaches 1 per μm at 3.46 eV, and at 3.58 eV all of them do, a spread of 0.12 eV. The first polarisation lies at 29° from c and the last at 57° from c, 86° apart.", "Up to 10 eV, the mean ε₂, smoothed by 0.1 eV, has 5 peaks, of which the lowest in energy and the most prominent are 4.4 at 3.7 eV, 4.9 at 4.3 eV, 2.9 at 6.7 eV and 2.5 at 7.6 eV.", "The mean indices, the absorption, its onsets and the efficiency are from n and k averaged over the three principal polarisations, whose permittivities are the eigenvalues of the complex tensor. The electronic permittivity is the mean of those eigenvalues in the static limit, and so needn't be the mean index squared.", "At photon energies where a polarisation has a negative ε₁ and an ε₂ under 0.05, it reflects light and hardly absorbs it, so its k counts as zero in the absorption, the onsets and the efficiency.", "The remaining notes are on the crystal's structure and ground state.", "Another structure of this formula, a measured one (COD 7205564) in space group P2_1/c too, made of separate C₄H₄N₈ molecules whose atoms are bonded differently, lies 60 meV per atom below the crystal."]}, "run_times": {"this_property": ["HSE06 single point with band energies (32 atoms, 45 k-points, bands at 9 k-points): 19 s on 16 vCPUs (AMD EPYC).", "r²SCAN+rVV10 single point with independent-particle optics (32 atoms, 54 k-points, 138 bands, k·p interpolation between the k-points): 31 s on 16 vCPUs (Intel Xeon).", "r²SCAN+rVV10 single point with independent-particle optics (32 atoms, 54 k-points, 1 k-point for the optics, 46 empty bands): 19 s on 16 vCPUs (Intel Xeon).", "Together these used 18 vCPU-minutes."]}}